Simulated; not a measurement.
{"material": "amorphous Ge₀.₇Hf₀.₃O₂ on GaN", "family": "amorphous insulators on GaN and silicon carbide", "design": {"channel": "GaN", "host": "Ge", "guest": "Hf", "share": 0.3, "nitrogen": 0}, "what": "one cell of amorphous Ge₀.₇Hf₀.₃O₂", "formula": "Hf11Ge26O74", "method": "Quenched from the melt with the learned potential PET-MAD, which also gave the vibrations, and relaxed with its cell in r²SCAN (our DFT code). The gap with vibrations is from one snapshot, so its difference from the gap at rest is noisy. A gap is at Γ. It passes over one filled level for every 20 anions, and up to as many empty ones that are spread over fewer than ten atoms. The optical permittivity is from r²SCAN in VASP.", "check_against_measurements": {"summary": "Barriers for holes were compared with 18 photoemission values from three groups, mostly of simple oxides on GaN. A change of insulator within one group's values was 0.63 eV off, against 1.03 eV for predicting no change, but among the metal oxides alone it was hardly better than predicting no change. Barriers for electrons failed the same check (1.6 eV off, no better than no change), and oxynitrides, the interface's own dipole and the other properties are unchecked.", "properties": {"barrier for holes": {"bar": "missed, with an error in a change of 0.63 eV, where 0.5 was allowed and predicting no change gives 1.03", "least_change_taken_as_resolved": "0.65 eV"}}, "failed": {"barrier for electrons": "an error in a change of 1.63 eV, against a bar of 0.50 and 1.60 for predicting no change"}}, "known_limit": "Against 12 measured cases on GaN and SiC, ten of this method's conduction edges were within about 0.8 eV, as often high as low. MgO's was about 3 eV too low, and that of an oxide of Al and Ti 1.5 eV too high. So a change in the barrier for electrons between insulators was no better than predicting none.", "caveats": ["By our own rule, a cell is partly crystallised if its cations' strongest Bragg peak is over half a perfect crystal's. Glassy ones have 0.15 to 0.4 of it, and some lie between.", "The hybrid's gaps of these glasses can miss those of real films by about 2 eV either way. Silica's is 9.9 eV against a measured 8.9 (Afanas'ev and Stesmans, 2000), and MgO's barriers on GaN are 2.3 eV for holes and 0.1 for electrons, against a measured 1.2 and 2.8 (Supardan and colleagues, 2019)."], "quench_ps": 14.7, "partly_crystallised": false, "density_g_cm3": 4.514, "optical_permittivity_zz": 2.724, "gap_ev": {"r2scan": 3.73, "hse06": 4.86, "dielectric_dependent_pbe0": 6.804, "dielectric_dependent_pbe0_with_vibrations": 6.725}, "cations": {"Ge": {"anions_around": 4.038, "median_bond_angstrom": 1.751}, "Hf": {"anions_around": 5.727, "median_bond_angstrom": 2.059}}, "largest_force_left_ev_angstrom": 0.048, "structure_from_learned_potential": {"lattice_angstrom": [[12.29, 0.0, 0.0], [0.0, 12.29, 0.0], [0.0, 0.0, 12.29]], "sites_fractional": [["O", 0.8469, 0.6484, 0.6788], ["Ge", 0.4735, 0.8432, 0.3917], ["O", 0.46, 0.9886, 0.0559], ["O", 0.9406, 0.7966, 0.5276], ["Ge", 0.9967, 0.3869, 0.0483], ["O", 0.6732, 0.2779, 0.3231], ["Ge", 0.8544, 0.9597, 0.3455], ["O", 0.1773, 0.6822, 0.8524], ["O", 0.0415, 0.9277, 0.1142], ["Ge", 0.7592, 0.3189, 0.0448], ["O", 0.3986, 0.5585, 0.1887], ["O", 0.7941, 0.0638, 0.2732], ["O", 0.7706, 0.7798, 0.8827], ["Hf", 0.2906, 0.6789, 0.2093], ["O", 0.5292, 0.1374, 0.2001], ["O", 0.3201, 0.8534, 0.9279], ["O", 0.2276, 0.0352, 0.0071], ["Hf", 0.6867, 0.4535, 0.2791], ["Ge", 0.5509, 0.7228, 0.161], ["O", 0.3816, 0.3199, 0.8227], ["O", 0.2196, 0.9896, 0.3937], ["Ge", 0.8031, 0.8346, 0.546], ["Ge", 0.0552, 0.8541, 0.5893], ["O", 0.1973, 0.5632, 0.2684], ["Hf", 0.7274, 0.5535, 0.576], ["O", 0.7469, 0.7141, 0.4879], ["O", 0.4198, 0.7505, 0.1281], ["O", 0.3736, 0.1098, 0.6031], ["Ge", 0.3318, 0.9399, 0.0418], ["Ge", 0.5381, 0.238, 0.2945], ["O", 0.2036, 0.1854, 0.4395], ["O", 0.0591, 0.4004, 0.3361], ["O", 0.1717, 0.8115, 0.523], ["O", 0.2878, 0.3555, 0.2513], ["O", 0.8328, 0.3864, 0.3131], ["Hf", 0.8246, 0.2229, 0.2593], ["O", 0.5507, 0.2034, 0.727], ["Hf", 0.0878, 0.1116, 0.3593], ["O", 0.0444, 0.7549, 0.6983], ["Ge", 0.716, 0.4348, 0.8244], ["O", 0.1448, 0.5421, 0.6594], ["Ge", 0.1337, 0.8304, 0.1544], ["Ge", 0.102, 0.0035, 0.7675], ["O", 0.702, 0.4245, 0.1157], ["O", 0.0244, 0.1284, 0.008], ["O", 0.0023, 0.5336, 0.8025], ["O", 0.0884, 0.1419, 0.79], ["Hf", 0.5462, 0.8235, 0.667], ["Ge", 0.5175, 0.2828, 0.8405], ["O", 0.2203, 0.2459, 0.9584], ["O", 0.5162, 0.376, 0.2414], ["O", 0.6274, 0.6162, 0.2246], ["O", 0.0175, 0.3331, 0.917], ["Ge", 0.4784, 0.084, 0.6941], ["O", 0.779, 0.9501, 0.4709], ["O", 0.5251, 0.784, 0.5076], ["O", 0.4495, 0.2181, 0.3993], ["O", 0.1721, 0.7092, 0.0953], ["O", 0.6648, 0.5181, 0.4327], ["O", 0.954, 0.1989, 0.3444], ["O", 0.7424, 0.8457, 0.6737], ["O", 0.0363, 0.6074, 0.4585], ["O", 0.3868, 0.3846, 0.0406], ["Ge", 0.2162, 0.8505, 0.3929], ["O", 0.8816, 0.4979, 0.5369], ["O", 0.8223, 0.8324, 0.2864], ["Ge", 0.1647, 0.4284, 0.2501], ["Ge", 0.3935, 0.4194, 0.1791], ["Ge", 0.6544, 0.8452, 0.9431], ["O", 0.4391, 0.9769, 0.3984], ["O", 0.1185, 0.3993, 0.1152], ["O", 0.1371, 0.7847, 0.2929], ["O", 0.6786, 0.9757, 0.9881], ["O", 0.6365, 0.6608, 0.6874], ["O", 0.3916, 0.8172, 0.7035], ["Ge", 0.1508, 0.5503, 0.7998], ["Hf", 0.7313, 0.71, 0.3254], ["Ge", 0.7491, 0.7197, 0.7576], ["Hf", 0.9992, 0.6027, 0.609], ["O", 0.7235, 0.4343, 0.6849], ["O", 0.6414, 0.7621, 0.0603], ["O", 0.7837, 0.3363, 0.9054], ["O", 0.2247, 0.9482, 0.7298], ["O", 0.8954, 0.3051, 0.1106], ["O", 0.5796, 0.4119, 0.854], ["O", 0.4176, 0.0314, 0.8143], ["O", 0.726, 0.1931, 0.1018], ["O", 0.5728, 0.8021, 0.2901], ["O", 0.9924, 0.9748, 0.3778], ["Ge", 0.3006, 0.3589, 0.9315], ["Ge", 0.9157, 0.5798, 0.9081], ["Ge", 0.0652, 0.7694, 0.8436], ["Hf", 0.3449, 0.1065, 0.4488], ["O", 0.1373, 0.1195, 0.2086], ["O", 0.8314, 0.5897, 0.2956], ["O", 0.029, 0.9818, 0.644], ["O", 0.5487, 0.2084, 0.9558], ["O", 0.9332, 0.5131, 0.0311], ["O", 0.0562, 0.9093, 0.8681], ["Ge", 0.091, 0.2115, 0.914], ["Ge", 0.3447, 0.9086, 0.7994], ["O", 0.5603, 0.9811, 0.6434], ["O", 0.267, 0.8916, 0.1623], ["Ge", 0.1126, 0.0529, 0.089], ["O", 0.2219, 0.4695, 0.8889], ["Hf", 0.5861, 0.0919, 0.0557], ["Hf", 0.9404, 0.4991, 0.3811], ["O", 0.7772, 0.5624, 0.8677], ["O", 0.9617, 0.7137, 0.9237], ["O", 0.567, 0.8274, 0.8342], ["O", 0.3403, 0.7763, 0.3574]]}, "structure_after_r2scan": {"lattice_angstrom": [[12.392, -0.023, -0.473], [-0.023, 12.265, -0.331], [-0.473, -0.331, 12.215]], "sites_fractional": [["O", 0.8573, 0.6459, 0.6882], ["Ge", 0.4655, 0.8334, 0.39], ["O", 0.4638, 0.9806, 0.0606], ["O", 0.9439, 0.7954, 0.507], ["Ge", 0.9789, 0.3795, 0.0445], ["O", 0.6649, 0.2852, 0.3272], ["Ge", 0.8412, 0.9767, 0.3614], ["O", 0.1884, 0.6605, 0.8562], ["O", 0.0494, 0.9362, 0.0927], ["Ge", 0.7288, 0.3064, 0.0311], ["O", 0.3742, 0.5364, 0.1499], ["O", 0.7762, 0.0844, 0.3002], ["O", 0.7692, 0.7882, 0.8964], ["Hf", 0.2857, 0.6692, 0.1814], ["O", 0.5237, 0.1488, 0.1866], ["O", 0.3206, 0.8678, 0.9172], ["O", 0.2407, 0.0507, 0.0236], ["Hf", 0.6634, 0.4498, 0.2707], ["Ge", 0.5509, 0.7211, 0.1566], ["O", 0.3877, 0.3085, 0.8295], ["O", 0.2191, 0.9803, 0.4022], ["Ge", 0.8244, 0.8516, 0.5557], ["Ge", 0.0694, 0.8184, 0.574], ["O", 0.1906, 0.5697, 0.251], ["Hf", 0.7308, 0.5721, 0.5759], ["O", 0.7439, 0.737, 0.5014], ["O", 0.4185, 0.7325, 0.1151], ["O", 0.3977, 0.1, 0.608], ["Ge", 0.3318, 0.941, 0.0458], ["Ge", 0.5318, 0.2361, 0.2995], ["O", 0.2072, 0.1794, 0.4574], ["O", 0.0485, 0.4184, 0.324], ["O", 0.1824, 0.786, 0.5054], ["O", 0.2749, 0.3607, 0.2642], ["O", 0.8169, 0.4001, 0.3075], ["Hf", 0.8181, 0.2317, 0.2567], ["O", 0.5694, 0.2125, 0.7341], ["Hf", 0.086, 0.1132, 0.3641], ["O", 0.064, 0.7284, 0.6868], ["Ge", 0.712, 0.4466, 0.82], ["O", 0.1444, 0.4947, 0.6756], ["Ge", 0.1311, 0.833, 0.1387], ["Ge", 0.1088, 0.9957, 0.764], ["O", 0.6739, 0.4095, 0.1117], ["O", 0.0335, 0.1464, 0.0227], ["O", 0.0079, 0.52, 0.8123], ["O", 0.0292, 0.1089, 0.7925], ["Hf", 0.5341, 0.824, 0.6742], ["Ge", 0.5271, 0.2983, 0.8419], ["O", 0.2009, 0.2282, 0.8896], ["O", 0.4979, 0.3757, 0.2543], ["O", 0.6276, 0.6127, 0.2148], ["O", 0.994, 0.3251, 0.9092], ["Ge", 0.5052, 0.0853, 0.704], ["O", 0.7964, 0.9739, 0.4978], ["O", 0.5061, 0.7773, 0.5124], ["O", 0.4469, 0.2056, 0.3966], ["O", 0.1598, 0.7094, 0.0725], ["O", 0.6732, 0.5491, 0.4175], ["O", 0.963, 0.2089, 0.3215], ["O", 0.8151, 0.8638, 0.6973], ["O", 0.0419, 0.595, 0.4858], ["O", 0.3641, 0.3182, 0.0563], ["Ge", 0.2147, 0.8409, 0.3828], ["O", 0.8717, 0.4964, 0.5342], ["O", 0.7924, 0.8497, 0.3054], ["Ge", 0.1532, 0.4336, 0.2439], ["Ge", 0.3727, 0.4013, 0.1787], ["Ge", 0.6502, 0.8437, 0.95], ["O", 0.4373, 0.969, 0.3977], ["O", 0.1076, 0.3768, 0.111], ["O", 0.1227, 0.7941, 0.2745], ["O", 0.6728, 0.9789, 0.9942], ["O", 0.6547, 0.6938, 0.6865], ["O", 0.381, 0.8556, 0.6964], ["Ge", 0.157, 0.5227, 0.8155], ["Hf", 0.7297, 0.7099, 0.3356], ["Ge", 0.7771, 0.744, 0.7606], ["Hf", 0.0017, 0.5689, 0.628], ["O", 0.7104, 0.4544, 0.6788], ["O", 0.6397, 0.7686, 0.0676], ["O", 0.768, 0.3402, 0.8993], ["O", 0.2443, 0.0247, 0.7653], ["O", 0.8729, 0.3145, 0.102], ["O", 0.5747, 0.4333, 0.8439], ["O", 0.4563, 0.0484, 0.8327], ["O", 0.7255, 0.1835, 0.1037], ["O", 0.5635, 0.792, 0.2955], ["O", 0.9821, 0.9883, 0.3759], ["Ge", 0.2949, 0.3292, 0.928], ["Ge", 0.9245, 0.5796, 0.911], ["Ge", 0.0831, 0.7525, 0.8367], ["Hf", 0.3461, 0.0989, 0.4541], ["O", 0.1531, 0.1107, 0.225], ["O", 0.8545, 0.6228, 0.3032], ["O", 0.0629, 0.9511, 0.6309], ["O", 0.5835, 0.2393, 0.962], ["O", 0.9491, 0.5199, 0.0353], ["O", 0.09, 0.8923, 0.8574], ["Ge", 0.0649, 0.2034, 0.9012], ["Ge", 0.3546, 0.9431, 0.8073], ["O", 0.5839, 0.9747, 0.6637], ["O", 0.2705, 0.8808, 0.1541], ["Ge", 0.1231, 0.0624, 0.0931], ["O", 0.2329, 0.4569, 0.9154], ["Hf", 0.5771, 0.0951, 0.0459], ["Hf", 0.9334, 0.5101, 0.3805], ["O", 0.785, 0.5657, 0.8733], ["O", 0.9671, 0.7162, 0.9021], ["O", 0.5535, 0.8243, 0.8415], ["O", 0.3341, 0.7667, 0.34]]}, "run_times": ["r²SCAN and HSE06 on the channel's crystal in our DFT code (4 atoms): 11 s on 16 vCPUs (Intel Xeon).", "melt, quench and vibrations of the glass with PET-MAD, 6 runs (111 atoms): 2,242 to 2,909 s each on 4 vCPUs (AMD EPYC).", "r²SCAN relaxation of the glass in our DFT code, 6 runs (111 atoms): 162 to 898 s each on 16 vCPUs (AMD EPYC).", "levels of the glass in our DFT code, once with HSE06 and twice with dielectric-dependent PBE0, 6 runs (111 atoms): 508 to 974 s each on 16 vCPUs (AMD EPYC).", "melt and quench of the insulator on the channel with PET-MAD, 10 runs (297 atoms): 1,181 to 2,444 s each on 16 vCPUs (AMD EPYC, Intel Xeon).", "r²SCAN relaxation of the stack in our DFT code, 10 runs (387 atoms): 442 to 1,421 s each on 16 vCPUs (AMD EPYC, Intel Xeon)."]}